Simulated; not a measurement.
{"formula": "LaMg2Cu", "space_group": "Cmcm", "property": "optical response and colour of a metal", "method": {"name": "r²SCAN", "program": "dft", "known_error": "In our tests on 21 metals, its reflectance near 633 nm missed the measured one by 4 percentage points in the median, but by 19 to 28 in copper, TiN and AuAl₂, and in an earlier test by 38 in VN."}, "notes": ["The spectrum is that of independent particles, without local fields or spin–orbit coupling. The free electrons' damping isn't calculated, but taken as 0.1 eV. The transitions between bands are smeared by 0.1 eV, and their lifetimes, which would smooth peaks and dips, are left out.", "A reflectance is a flat surface's at normal incidence, and the colour is that of its mirror reflection in daylight. They and ε are means over polarisations. The film is free-standing and has that mean ε, and the sunlight is AM1.5G. The sphere is far smaller than the wavelength, and a value for a range is a mean over photon energy.", "r²SCAN puts the filled d bands of Cu too high, so any transitions from them begin too low, in a true metal by some tenths of an eV. r²SCAN misplaces the f levels of La, so the transitions from or to them are unreliable.", "The lowest plasmon is taken as the first energy at which ε₁ rises through zero with an ε₂ under 2, or under 5 if that zero is sharp. The strongest peak of energy loss can lie far higher. Over 8 eV ε₁ often grazes zero, so the plasmon can be many eV wide, and another zero could have counted. Its energy hasn't been tested against measurement."], "structure": {"cell": {"a": 4.526, "b": 10.195, "c": 8.119}, "sites": [["La", "4c", 0, 0.0523, 0.25], ["Mg", "8f", 0, 0.3454, 0.0552], ["Cu", "4c", 0, 0.7666, 0.25]], "relaxed_in": "r²SCAN", "starting_structure": "a calculated one from the Open Quantum Materials Database"}, "values": {"unscreened_plasma_energy_of_free_electrons_eV": 3.4, "least_unscreened_plasma_energy_over_polarisations_eV": 3.09, "polarisation_of_plasmon_and_onset": "along a", "lowest_plasmon_eV": 11.37, "interband_onset_eV": null, "reflectance_percent": {"450 nm": 67, "550 nm": 69, "633 nm": 68, "650 nm": 68}, "permittivity_at_633_nm": {"ε1": -13, "ε2": 24}, "interband_ε2": {"0.5 eV": 49, "0.75 eV": 52, "1 eV": 34, "1.25 eV": 30, "1.5 eV": 36, "2 eV": 22, "3 eV": 5.8, "5 eV": 5.5}, "plasmonic_quality_−ε1/ε2_at_633_nm": 0.55, "colour_CIELAB": {"L*": 86, "a*": -1, "b*": 2, "C*": 2}, "sunlight_absorbed_by_an_opaque_piece_percent": 35, "daylight_through_a_10_nm_film_percent": 23, "width_of_hyperbolic_range_eV": 0.0, "absorption_of_a_small_sphere_in_water_um2_per_um3": {"400 to 700 nm": 21, "700 to 1350 nm": 4.2}, "mean_interband_ε2_from_800_to_2500_nm": 40}, "ground_state": {"method": "r²SCAN", "program": "dft", "energy_above_hull_meV_per_atom": 0, "magnetic_order": "none"}, "notes_on_the_results": {"notes": ["The free electrons' plasma energy is 3.40 eV (3.7 along a, 3.1 along b and 3.3 along c). The plasmon is given for light polarised along a, where the crystal conducts best. That polarisation's ε₁ first rises through zero at 3.68 eV, but with an ε₂ of 4.8 that is too damped to count as a plasmon. With such a loss a zero counts only if its width is under a fifth of its energy, and this one's width is 1.54 eV. The lowest zero that is sharp, or has little loss, is the plasmon at 11.37 eV.", "Up to 8 eV, the mean ε₂ of the transitions between bands has a local peak of 7.2 at 4.5 eV. For light polarised along a, the ε₂ of the transitions between bands is already over 1 at 0.3 eV, the lowest energy that is looked at, so no onset is given. A clear window, in which it stays under 1 just above the plasmon, is looked for only where the plasmon lies under 5 eV.", "At 633 nm, depending on the polarisation, it reflects 68% along a, 68% along b and 70% along c, a contrast of 2 points.", "Between 0.5 and 5 eV, a small sphere of it in water absorbs with its most prominent peak at 3.72 eV, where its cross-section for each volume is 68 μm² per μm³ and ε is −2.4 + 4.5i for the polarisation that absorbs most. By 5 eV that cross-section has risen further, to 97. The sphere's plasmon needs ε₁ near −3.5 and a small ε₂.", "From 0.41 eV to 1.55 eV, ε₁ is negative for one polarisation and positive for another, and that is the widest of several such stretches. But to count as hyperbolic it has to be larger in size than ε₂ in both, and no such range is 0.05 eV wide. Within that stretch it comes nearest at 0.49 eV, where ε is −23 + 76i along a, 17 + 46i along b and −19 + 53i along c."]}, "run_times": {"this_property": ["r²SCAN single point with independent-particle optics (8 atoms, 400 k-points, 77 empty bands, k·p interpolation between the k-points): 22 min on 4 vCPUs (AMD EPYC)."]}}